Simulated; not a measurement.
{"formula": "La2RuAg", "space_group": "P2/m", "property": "orbital make-up of the electronic states", "method": {"name": "r²SCAN, with Löwdin's projections of the states", "program": "our DFT code", "known_error": "In our tests on 61 crystals, our DFT code and VASP agreed within 0.05 eV on a centre and 1 point on a share nine times in ten, but another choice of orbitals often changes a share by 10 to 60% of itself, and typically moves a centre by 0.1 eV, or by 0.3 for an early metal's d and 0.7 for a metal's p."}, "notes": ["Our DFT code projects the states on free atoms' orbitals, made orthogonal by Löwdin's method, and our own script averages over energy, so counts and shares are approximate.", "A shell's centre is the mean energy of the middle 80% of its filled states, over all its element's atoms, and its marks are the means around their 10% and 90% points. Its count includes its share of the bonds, so a formally empty shell has one too.", "Energies are from the Fermi level, and states are counted down to −12 eV, or −17 for La 5d. A shell may have gaps between its marks, so its centre is a mean and needn't be a level. Weight in a distant band can pull a mark far out, and the centre too.", "Densities of states are of both spins, and are converged to about 5%, except beside narrow peaks and in dips. Those at the Fermi level are averaged over about 0.1 eV, so beside a steep edge they take in its tail.", "The rest of the states lies in shells that aren't named, such as most elements' outer s, or in no orbital, as between the atoms. Most metals' empty p shells aren't projected on, so their neighbours' counts and shares take in part of that weight.", "The d shell of La is wide enough to take in part of the neighbours' states, so its weight in the filled states and at the Fermi level can be too high.", "The f shell of La is empty in the free atom, so its count is mixed in from other states, and its weight in the filled states and at the Fermi level depends much on the projection."], "structure": {"cell": {"a": 3.482, "b": 3.792, "c": 7.762, "beta": 98.31}, "sites": [["La", "2m", 0.4102, 0, 0.2214], ["Ru", "1b", 0, 0.5, 0], ["Ag", "1f", 0, 0.5, 0.5]], "relaxed_in": "r²SCAN", "starting_structure": "a calculated one from the Alexandria database"}, "values": {"filled_shells": {"La 5d": {"electrons_per_atom": 2.2, "centre_eV": -2.08, "lower_mark_eV": -4.1, "upper_mark_eV": -0.6}, "La 4f": {"electrons_per_atom": 0.2, "centre_eV": -1.67, "lower_mark_eV": -3.4, "upper_mark_eV": -0.4}, "Ru 4d": {"electrons_per_atom": 7.4, "centre_eV": -1.92, "lower_mark_eV": -2.9, "upper_mark_eV": -1.1}, "Ag 4d": {"electrons_per_atom": 9.8, "centre_eV": -5.12, "lower_mark_eV": -5.3, "upper_mark_eV": -4.8}}, "states_at_the_fermi_level_per_eV_per_atom": 0.59, "mean_states_per_eV_per_atom_in_ranges_from_the_fermi_level": {"−1.5 to 0 eV": 0.72, "−0.3 to 0 eV": 0.49, "0 to 0.3 eV": 0.78, "0 to 1.5 eV": 0.97}, "shares_at_the_fermi_level_percent": {"La 5d": 52, "Ru 4d": 17, "La 4f": 6, "Ag 4d": 1, "the rest": 22}, "states_at_the_fermi_level_per_eV_per_atom_of_its_element": {"La 5d": 0.62, "La 4f": 0.077, "Ru 4d": 0.41, "Ag 4d": 0.033}}, "ground_state": {"method": "r²SCAN", "program": "our DFT code", "energy_above_hull_meV_per_atom": 42, "magnetic_order": "none"}, "notes_on_the_results": {"notes": ["Within 1.5 eV of the Fermi level the density of states, per eV and atom and averaged over about 0.1 eV, is highest (1.84) at −1.40 eV. It stays above half of that from −2.63 to −1.12 eV, which reaches beyond those 1.5 eV. Within 1.5 eV of the Fermi level it is lowest (0.31) at −0.60 eV."]}, "run_times": {"this_property": ["Our DFT code, r²SCAN single point with density of states (4 atoms, 450 k-points, 2,907-point k-mesh for the density of states): 18 s on 16 vCPUs (AMD EPYC)."]}}